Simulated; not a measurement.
{"series": "Loss of thf from Zn(thf)Z2 as a neutral molecule, in the gas", "what_changes": "the ligand Z, which stays", "about": "These values are gathered from the members' own records, and the series may have further members that aren't given here. A pair of members is compared in the methods that have both. The methods disagree on it if two put it in opposite orders, each by more than any stated margin, and it's otherwise too close to tell if one is within that margin. Signs are counted likewise. A percentage is null where the mean size is within the margin. Agreement between methods doesn't show that they're right.", "quantities": [{"quantity": "the reaction's enthalpy at 298 K, in kJ/mol", "methods_and_checks": ["Single points, in Gaussian bases, on PBE0-D3(BJ) structures, with shared vibrational and spin–orbit terms. CCSD(T) is in a triple-zeta basis, with MP2's correction to quadruple zeta. A member may never have been made. The check that follows covers only the members that are marked as within it. On 25 measured binding enthalpies of neutral ligands (mostly CO on transition metals, and amines and ethers on group 13), ωB97M-V is off by a mean of 13 kJ/mol (12%), and misses the marks that were set beforehand."], "members": [{"member": "ZnMe2(thf) (Z = Me)", "ωB97M-V": 27.8, "PBE0-D3(BJ)": 24.2, "r²SCAN-D4": 27.2, "ωB97M(2)": 29.1, "CCSD(T)": 34.0}, {"member": "ZnEt2(thf) (Z = Et)", "ωB97M-V": 32.5, "PBE0-D3(BJ)": 27.9, "r²SCAN-D4": 30.7, "ωB97M(2)": 32.9, "CCSD(T)": 37.3}, {"member": "ZnCl2(thf) (Z = Cl)", "ωB97M-V": 74.5, "PBE0-D3(BJ)": 71.3, "r²SCAN-D4": 74.5, "ωB97M(2)": 77.7, "CCSD(T)": 87.2}, {"member": "Zn(acac)2(thf) (Z = acac, acetylacetonato)", "ωB97M-V": 28.9, "PBE0-D3(BJ)": 19.9, "r²SCAN-D4": 25.3, "ωB97M(2)": 27.3}], "agreement": {"margin": 4.0, "all methods": {"on_each_member's_sign": {"agree": 4, "disagree": 0}, "on_each_pair's_order": {"agree": 3, "disagree": 0, "too_close_to_tell": 3}}, "PBE0-D3(BJ) against ωB97M-V": {"on_each_member's_sign": {"agree": 4, "disagree": 0}, "on_each_pair's_order": {"agree": 3, "disagree": 0, "too_close_to_tell": 3}, "mean_difference": -5.1, "mean_absolute_difference_as_percent_of_the_mean_size": 12.5, "mean_absolute_difference_in_changes_between_members_as_percent_of_their_mean_size": 12.8}, "r²SCAN-D4 against ωB97M-V": {"on_each_member's_sign": {"agree": 4, "disagree": 0}, "on_each_pair's_order": {"agree": 3, "disagree": 0, "too_close_to_tell": 3}, "mean_difference": -1.5, "mean_absolute_difference_as_percent_of_the_mean_size": 3.7, "mean_absolute_difference_in_changes_between_members_as_percent_of_their_mean_size": 8.4}, "ωB97M(2) against ωB97M-V": {"on_each_member's_sign": {"agree": 4, "disagree": 0}, "on_each_pair's_order": {"agree": 3, "disagree": 0, "too_close_to_tell": 3}, "mean_difference": 0.825, "mean_absolute_difference_as_percent_of_the_mean_size": 4.0, "mean_absolute_difference_in_changes_between_members_as_percent_of_their_mean_size": 10.6}, "CCSD(T) against ωB97M-V": {"on_each_member's_sign": {"agree": 3, "disagree": 0}, "on_each_pair's_order": {"agree": 2, "disagree": 0, "too_close_to_tell": 1}, "mean_difference": 7.9, "mean_absolute_difference_as_percent_of_the_mean_size": 17.6, "mean_absolute_difference_in_changes_between_members_as_percent_of_their_mean_size": 16.9}}}, {"quantity": "the length of the bond that breaks, in Å", "methods_and_checks": ["Relaxed in PBE0-D3(BJ), in the DFT code. On 33 measured gas-phase bond lengths, PBE0-D3(BJ) is off by a mean of 0.009 Å (0.5%), and passes the marks that were set beforehand."], "members": [{"member": "ZnMe2(thf) (Z = Me)", "PBE0-D3(BJ)": 2.422}, {"member": "ZnEt2(thf) (Z = Et)", "PBE0-D3(BJ)": 2.436}, {"member": "ZnCl2(thf) (Z = Cl)", "PBE0-D3(BJ)": 2.078}, {"member": "Zn(acac)2(thf) (Z = acac, acetylacetonato)", "PBE0-D3(BJ)": 2.353}]}]}